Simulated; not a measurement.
{"formula": "V4WMo4", "space_group": "I4/mmm", "property": "relaxed structure and formation energy", "method": {"name": "r²SCAN", "program": "dft", "known_error": "On alloys and other crystals with few anions or none in our tests, it missed measured formation enthalpies by 0.05 eV per atom and volumes by 1.5% on average. Its competing phases and elements may have used any of our builds. Put on one zero, their energies agreed within 0.13 meV per atom in nine of ten, but about one magnetic run in fifty ended in another state."}, "notes": ["A learned potential took the relaxation's first steps, and DFT finished it. No distortion of lower symmetry was looked for, except any that an order of spins or orbitals brings, so the crystal may be unstable against one.", "The values with spin–orbit coupling rest on a further run, with no atom moved. All the others leave it out.", "The hull is built from a list of measured and predicted phases of these elements, in the same method. Most of those were relaxed by a learned potential and then loosely by DFT, which in a few left the potential's cell as it was.", "In our tests the cohesive energies of 22 transition metals missed by 0.4 eV per atom on average, and a compound carries its elements' errors in proportion.", "The states at the Fermi level are averaged over about 0.1 eV.", "The formation energy is relative to bcc V, bcc W and bcc Mo.", "Our list of phases has no other structure of this formula, so none was compared."], "structure": {"cell": {"a": 9.211, "c": 3.073}, "sites": [["V", "8h", 0.3337, 0.3337, 0], ["W", "2a", 0, 0, 0], ["Mo", "8i", 0.3301, 0, 0]], "relaxed_in": "r²SCAN", "before_relaxation": {"source": "a calculated one from the Alexandria database", "space_group": "I4/mmm", "cell": {"a": 9.272, "c": 3.09}, "sites": [["V", "8h", 0.3338, 0.3338, 0], ["W", "2a", 0, 0, 0], ["Mo", "8i", 0.3302, 0, 0]]}}, "values": {"formation_energy_eV_per_atom": -0.113, "energy_above_hull_meV_per_atom": 14, "cohesive_energy_eV_per_atom": 5.58, "band_gap_eV": 0.0, "states_at_fermi_level_per_eV_per_atom": 0.67, "unenhanced_sommerfeld_coefficient_mJ_per_K2_per_mol_of_atoms": 1.57, "density_g_per_cm3": 9.83, "volume_Å3_per_atom": 14.49, "magnetic_order": "none", "formation_energy_with_spin_orbit_eV_per_atom": -0.109, "band_gap_with_spin_orbit_eV": 0.0, "states_at_fermi_level_with_spin_orbit_per_eV_per_atom": 0.66, "dimensions_of_bonding": 3, "is_polar": false, "nearest_neighbours_Å": {"V–Mo": 2.64, "V–W": 2.66}, "neighbours": {"V": "6 Mo (4 at 2.64 and 2 at 3.07 Å), 2 W at 2.66 Å and 6 V (2 at 2.67, 2 at 3.06 and 2 at 3.07 Å)", "W": "8 V at 2.66 Å, 4 Mo at 3.04 Å and 2 W at 3.07 Å", "Mo": "6 V (4 at 2.64 and 2 at 3.07 Å), 7 Mo (4 at 2.69, 2 at 3.07 and 1 at 3.13 Å) and 1 W at 3.04 Å"}, "lowest_mixture_of_other_formulas": [{"formula": "V4Mo5", "space_group": "C2/m", "share_of_atoms": 0.5, "formation_energy_eV_per_atom": -0.135, "structure_is_from": "OQMD"}, {"formula": "VMo", "space_group": "Pm-3m", "share_of_atoms": 0.333, "formation_energy_eV_per_atom": -0.13, "structure_is_from": "OQMD"}, {"formula": "VW2", "space_group": "I4/mmm", "share_of_atoms": 0.167, "formation_energy_eV_per_atom": -0.096, "structure_is_from": "OQMD"}], "energy_above_that_mixture_meV_per_atom": 14}, "notes_on_the_results": {"notes": ["The relaxed crystal is itself among the listed phases, one from Alexandria.", "No lower state came from starting with parallel or opposed spins. The first, coarse run had moments, which died in the relaxation."]}, "run_times": {"relaxation_and_ground_state": ["The learned potential PET-OMat, first guess at the structure, which DFT may not use (9 atoms): 21 s on 4 vCPUs (AMD EPYC).", "r²SCAN single point, 12 runs: from 6 s (9 atoms, 375 k-points, light settings) to 1.9 min (18 atoms, 160 k-points, spin-polarised, light settings) on 4 vCPUs, summing to 7.2 min.", "r²SCAN relaxation, 2 runs (9 atoms, 375 k-points, spin-polarised, 5 steps): 34 to 36 s each on 4 vCPUs (Intel Xeon).", "r²SCAN single point with band energies (9 atoms, 375 k-points, bands at 176 k-points): 19 s on 4 vCPUs (Intel Xeon 6975P-C).", "r²SCAN single point with density of states (9 atoms, 192 k-points, 1,536-point k-mesh for the density of states): 7 s on 4 vCPUs (AMD EPYC 9R45).", "r²SCAN+SOC single point with density of states (9 atoms, 192 k-points, 1,536-point k-mesh for the density of states): 39 s on 4 vCPUs (Intel Xeon 6975P-C).", "Together these used 39 vCPU-minutes."]}}